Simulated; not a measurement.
{"formula": "AlPS4", "space_group": "P-42c", "property": "point defect", "of": {"defect": "N on S's site"}, "method": {"name": "r²SCAN+rVV10 supercell at one k-point, searched from several starting structures in PBEsol, corrected for its size, and set against HSE06's band edges", "program": "VASP 6.6.1, with our DFT code for the band edges and the permittivity, and pydefect 0.10.1 for the correction", "known_error": "Twenty-four acceptors' levels were 0.26 eV from measured ones on average, and mostly too deep; formation energies were 0.5 eV off for Schottky and Frenkel pairs, nearly all in halides, and a like calculation of neutral oxygen vacancies was 0.8 eV off."}, "notes": ["Charges from +3 to −1 were calculated, in a supercell of 48 atoms whose images lie 11.4 Å apart. There, at one mean-value k-point, away from Γ, VASP relaxed 14 defect structures with PBEsol, and then, with r²SCAN+rVV10, the best at each charge that the defect held. A relaxation stops, often at its first step in the second functional, once it is predicted to gain under 4 meV more in the first or 8 meV in the second, and that gain is counted. One that runs out of steps may have up to 50 meV left. The size correction (after Kumagai and Oba) uses a static permittivity of 4.8 to 5.8 by axis.", "Only the nearest neighbours are listed, so longer bonds may be left out.", "The remaining notes are on the crystal's structure and ground state.", "The gap in r²SCAN+rVV10 is typically 20 to 30% too narrow, by our tests."], "caution": "Some of these results are doubtful; see the notes after them.", "structure": {"cell": {"a": 5.678, "c": 8.967}, "sites": [["Al", "2a", 0, 0, 0.25], ["P", "2b", 0.5, 0, 0.25], ["S", "8n", 0.2042, 0.2764, 0.6235]], "relaxed_in": "r²SCAN+rVV10", "starting_structure": "a calculated one from the Materials Project"}, "values": {"stable_charges": null, "transition_levels": null, "formation_energy_with_fermi_level_at_valence_band_top_eV": null, "formation_energy_with_fermi_level_in_mid_gap_eV": null}, "ground_state": {"method": "r²SCAN+rVV10", "program": "our DFT code", "energy_above_hull_meV_per_atom": 0, "magnetic_order": "none"}, "notes_on_the_results": {"notes": ["The band edges are HSE06's, by our DFT code, 3.7 eV apart. Aligned by the mean electrostatic potential, HSE06's valence-band top lies 0.45 eV below r²SCAN+rVV10's, and its conduction-band bottom 0.34 eV above r²SCAN+rVV10's, whose gap is 2.94 eV with the supercell's settings. Unless it is said below, a deep level stays put while those edges move, so its depth changes by that edge's shift.", "The defect's levels aren't settled, since at a charge of +3 the whole cell rearranged. Started from the same rearrangement, the perfect supercell gains nothing that matters in PBEsol, so the rearrangement is the defect's own, and reaches too far for this cell.", "The study goes on without counting those runs of the defect, so none of the numbers below is settled. That leaves no calculated state at a charge of +3, though one there may be stable. It may lie far lower, so any formation energy below may be far too high, and any charge beyond those that were calculated is a guess. As the Fermi level rises through the gap, the defect's charge goes from +1 to 0, then −1. (+1/0) lies 0.45 eV above the valence-band top and 3.27 eV below the conduction-band bottom. (0/−1) lies 1.19 eV above the valence-band top and 2.54 eV below the conduction-band bottom. A missing state could only deepen the acceptor level.", "At a charge of −1, it has 1 P at 1.58 Å and 1 Al at 1.82 Å, where S had 1 P at 2.06 Å and 1 Al at 2.26 Å, and lies 0.5 Å off the site. At a charge of 0, with one unpaired electron and 55% of the atoms' spin on one N, it has 1 P at 1.61 Å and 1 Al at 1.87 Å, where S had 1 P at 2.06 Å and 1 Al at 2.26 Å, and lies 0.6 Å off the site. At a charge of +1, it has 1 P at 1.62 Å, 1 Al at 1.81 Å and 1 S at 1.88 Å, where S had 1 P at 2.06 Å and 1 Al at 2.26 Å, and lies 1.3 Å off the site, and one Al atom has moved 1.1 Å off its site.", "Formation energy, not settled: 2.26 eV with the Fermi level in mid-gap (2.48 eV at the valence-band top and 0.40 eV at the conduction-band bottom), under the conditions of growth that favour the defect most, with chemical potentials, counted from the elements at 0 K, of −1.03 eV for N and −0.24 eV for S, in equilibrium with N₂ gas at 1000 K and 1 bar, solid Al₂S₃ from the Materials Project and solid Al₄(P₂S₆)₃ from the Materials Project.", "At a charge of 0 the defect can capture an electron from the conduction-band bottom, which frees 2.54 eV. Its luminescence isn't settled, since its levels aren't, so these numbers are only for information. The atoms then move, by 2.1 amu^½ Å in mass-weighted distance, and give 0.37 eV to phonons, so the emission peaks at 2.17 eV. Of that relaxation, 0.11 eV is the correction for the cell's size, mostly for the ions' polarisation beyond it. The motion and its forces are only those within the cell. By the forces that set off that motion, the phonons' mean energy is 68 meV, and so the Huang–Rhys factor is 5.4. That makes the band 0.37 eV wide at half its height in the cold, and 0.40 eV at 300 K. The two states' parabolas cross 3.2 eV up, which is the classical barrier to capture without light. Any error in HSE06's gap passes into these energies.", "At a charge of +3 at least one starting structure didn't settle, or rearranged the whole cell, and is left out.", "These further numbers aren't settled. A state at a charge of +3 isn't counted, since the whole cell rearranged. If it is counted, then by r²SCAN+rVV10's own states, at +3, +2, +1, 0 and −1, the uncounted state at a charge of +3 misses being stable by 1.34 eV."]}, "run_times": {"this_property": ["Our DFT code, r²SCAN single point, 2 runs (12 atoms): 7 s (36 k-points) and 13 s (150 k-points) on 4 vCPUs (AMD EPYC).", "Our DFT code, r²SCAN single point with band energies, 4 runs (12 atoms): from 8 s (64 k-points, bands at 4 k-points) to 15 s (36 k-points, bands at 44 k-points) on 4 vCPUs (AMD EPYC), summing to 43 s.", "Our DFT code, HSE06 single point with band energies (12 atoms, 32 k-points, bands at 2 k-points): 41 s on 16 vCPUs (AMD EPYC).", "Our DFT code, r²SCAN DFPT Γ-point phonons, permittivity and Born charges with their ground state (12 atoms, 36 k-points, further k-points of its own for the field's response): 16 s on 16 vCPUs (AMD EPYC).", "pydefect, finite-size charge corrections, 17 runs: 2 to 4 s each on 4 vCPUs, summing to 50 s.", "Its runs, timed or not, include those on the perfect crystal, and any on an element, but not those behind its hull of competing phases."]}}